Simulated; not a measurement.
{"formula": "GaV2O6", "space_group": "P4_2nm", "property": "refractive index and optical absorption", "method": {"name": "r²SCAN+U by independent particles, moved to HSE06's gap, without excitons, local fields, phonons or spin–orbit coupling", "program": "dft", "known_error": "We have no test on magnets, and in our tests on 54 other crystals with direct gaps over 1.2 eV, it missed the refractive index measured below the gap by 3% on average."}, "notes": ["HSE06 can hold up moments and open a false gap in a compound that is really a metal, as many with one d electron or a mixed valence are.", "The onsets share the error of HSE06's gap. In our tests on seven magnetic oxides of Ti or V, HSE06's gap was 0.9 to 2.2 eV wider than the measured one.", "The remaining notes are on the crystal's structure and ground state.", "r²SCAN+U can choose the wrong magnetic order, or give one to a crystal that really has none.", "A U can give moments to a compound with one d electron that really has none, as it does the metal SrVO₃, and VO₂, whose ions really pair.", "With a U, an order of the d orbitals can distort a crystal far more than it really does."], "caution": "Some of these results are doubtful; see the notes after them.", "structure": {"cell": {"a": 4.475, "c": 8.791}, "sites": [["Ga", "2a", 0, 0, 0], ["V", "2a", 0, 0, 0.3309], ["V", "2a", 0, 0, 0.6581], ["O", "4c", 0.1935, 0.1935, 0.5122], ["O", "4c", 0.2034, 0.2034, 0.8328], ["O", "4c", 0.2041, 0.2041, 0.1724]], "relaxed_in": "r²SCAN+U (U = 1 eV on V)", "starting_structure": "a calculated one from the Alexandria database"}, "values": {"refractive_index_at_long_wavelengths": 2.65, "electronic_permittivity": 7.0, "refractive_index_at_589_nm": 2.93, "refractive_index_at_589_nm_by_polarisation": {"across c": 2.97, "along c": 2.87}, "birefringence_at_long_wavelengths": 0.04, "birefringence_at_589_nm": 0.097, "abbe_number": null, "onset_of_direct_absorption_at_1_per_μm_eV": 2.44, "onset_above_band_gap_eV": 0.08, "onset_of_direct_absorption_at_10_per_μm_eV": 2.56, "direct_absorption_at_589_nm_per_μm": 0, "efficiency_of_an_ideal_solar_cell_0.5_μm_thick_by_direct_absorption_percent": 13.0}, "ground_state": {"method": "r²SCAN+U", "program": "dft", "energy_above_hull_meV_per_atom": 60, "magnetic_order": "antiferromagnetic", "kind_of_order_is_decided_in_this_method": false}, "notes_on_the_results": {"notes": ["Every transition is moved up by 1.32 eV, which makes the least direct gap 2.44 eV, as in HSE06. The band gap in HSE06 is 2.36 eV, and without phonons nothing is absorbed between the two.", "The transition across r²SCAN+U's least direct gap is weak: its Kane energy 2|p|²/m is 0.02 eV, as a mean over polarisations (0.01 across c and 0.03 along c). The first transition at that point whose mean Kane energy is 1 eV or more lies 1.94 eV higher.", "Up to 9 eV, the mean ε₂, smoothed by 0.1 eV, has peaks of 3.1 at 2.8 eV, 10 at 4.3 eV and 6.6 at 8.1 eV.", "The mean index rises by 0.4296 from 656 to 486 nm, for an Abbe number of 4.5, which doesn't count, since the crystal absorbs at or near those wavelengths.", "Sunlight (AM1.5G) offers 8.1 mA/cm² above the band gap of 2.36 eV, of which a film 500 nm thick on a mirror, with no reflection at its front, absorbs 6.9 by direct transitions. With only the radiative loss of a perfect absorber with that gap, a film's efficiency would be 13.0%. That is as uncertain as the absorption near the edge.", "The shift exceeds the gap that it corrects, so the strength of the absorption near the edge is uncertain. Where that absorption is strong, the index is uncertain too, even at long wavelengths. In a magnet one shift for all transitions is crude, and those within an ion's own shell, which colour many such crystals, are missing.", "The remaining notes are on the crystal's structure and ground state.", "The crystal's relaxation began in space group P4_2/mnm with 18 atoms in the primitive cell, and didn't keep that symmetry.", "The magnetic order is undecided, since the lowest states are too close to rank with confidence.", "The gap depends on the order: in r²SCAN+U and on the same k-points, another state, with a net moment of 1.0 μB per formula unit, has a gap that is 0.38 eV narrower."]}, "run_times": {"this_property": ["HSE06 single point with band energies (36 atoms, 32 k-points, bands at 5 k-points, spin-polarised): 1.8 min on 16 vCPUs (AMD EPYC).", "r²SCAN+U single point with independent-particle optics (36 atoms, 147 k-points, 277 bands, k·p interpolation between the k-points, spin-polarised): 2.2 min on 16 vCPUs (AMD EPYC).", "r²SCAN+U single point with independent-particle optics (36 atoms, 147 k-points, 1 k-point for the optics, 84 empty bands, spin-polarised): 36 s on 16 vCPUs (AMD EPYC).", "Together these used 73 vCPU-minutes."]}}